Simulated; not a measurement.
{"formula": "SrMg2Ga4", "space_group": "Immm", "property": "Bader charges", "method": {"name": "r²SCAN, with Bader's analysis of the density", "program": "our DFT code", "known_error": "In our tests on over 100 crystals, our DFT code's and VASP's mean charges of an element differed by 0.01 e in the median, and by about 0.3 e at most, in perchlorates, where our DFT code's match a calculation with all the electrons."}, "notes": ["Sites are numbered by element in the order of the structure's list, and are given only where an element's atoms differ by 0.05 e or more.", "A Bader charge is not an oxidation state: in a salt it's usually smaller, and in an alloy it also counts how the atoms share the space.", "Our own script averages the atoms' charges, and gives any maximum of the density on a bond between two like atoms of a non-metal or metalloid to those atoms.", "Electrons between the atoms, as in an electride, count as an atom's unless the density has a maximum there."], "structure": {"cell": {"a": 4.215, "b": 4.378, "c": 16.982}, "sites": [["Sr", "2a", 0, 0, 0], ["Mg", "4j", 0.5, 0, 0.186], ["Ga", "4i", 0, 0, 0.4247], ["Ga", "4j", 0.5, 0, 0.3463]], "relaxed_in": "r²SCAN", "starting_structure": "a calculated one from the Alexandria database"}, "values": {"mean_charges_e": {"Sr": 1.34, "Mg": 1.47, "Ga": -1.07}, "charges_of_unlike_sites_e": {"Ga1": -0.97, "Ga2": -1.18}, "mean_basin_volumes_Å3": {"Sr": 19.1, "Mg": 8.5, "Ga": 30.1}}, "ground_state": {"method": "r²SCAN", "program": "our DFT code", "energy_above_hull_meV_per_atom": 45, "magnetic_order": "none"}, "run_times": {"this_property": ["Our DFT code, r²SCAN single point with Bader charges (7 atoms, 576 k-points): 22 s on 4 vCPUs (AMD EPYC)."]}}